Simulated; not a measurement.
{"material": "amorphous Sb₂₀Te₈₀", "family": "selector and phase-change alloys", "design": {"base": "Te", "second": "Sb", "second_percent": 20, "third": null, "third_percent": 0, "fourth": null, "fourth_percent": 0}, "nominal_atomic_percent": {"Sb": 20.0, "Te": 80.0}, "method": "One cell of this glass, which learned potentials quenched from the melt and DFT then relaxed. One cell's values scatter about the glass's. The melts were cooled under a load, which was chosen to bring six trial glasses near their measured densities. So fast a quench leaves more disorder than a real glass has, and the composition may really crystallise or unmix. VASP then calculated the cells in r²SCAN+rVV10 at one k-point, without spin. A cell counts as relaxed if no force is over 0.15 eV/Å. A learned potential proposes how the ions follow a strain or a field, and directions in which it slides are pinned. That can leave one cell's modulus a fifth too high. The moduli are Voigt's averages, an upper bound. Neighbours are counted within 0.4 Å of the sum of their covalent radii but not across four-membered rings, and their means are over the atoms. The mean bond length averages each kind of bond's median. The formation energy is from the elements' crystals and molecules, whose runs had their own cutoff and k-meshes, with no correction. The electrons' responses are plain r²SCAN's. The spectrum is of independent electrons on a finer mesh, with the empty bands raised by HSE06's shift. Tauc's line is fitted where α is 100,000 to 400,000 per cm. The index is at 1550 nm, from that spectrum alone. The index leaves out the defects' absorption, below the Tauc gap or under 0.25 eV in r²SCAN. A nearly gapless cell's index can be a fifth from the others'.", "check_against_measurements": {"summary": "Against measurements on chalcogenide films and glasses, this method's mean error, and its root-mean-square error in a change, were: density 3% low and 4% (32 cases, and 1 with no value); Young's modulus 14% low and 20% (32 cases); index 7% high and 11% (18 cases); dielectric constant κ 4% high and 24% (8 cases, and 2 with no value); Tauc gap 22% low and 29% (27 cases). Over amorphous materials of all sorts, they were 1% high and 2% for 50 bond lengths, and 1% high and 13% for 53 coordination numbers. Between like materials the Tauc gap did no better than predicting no change. There were too few cases to judge dielectric constant κ. No formation energy or thermal conductivity was compared.", "properties": {"density": {"bar": "met", "least_change_taken_as_resolved": "10%"}, "Young's modulus": {"bar": "missed, with an error in a change of 20%, against a bar of 13% and 44% for predicting no change", "least_change_taken_as_resolved": "22%"}, "refractive index": {"bar": "missed, with an error in a change of 11%, against a bar of 3.5% and 22% for predicting no change", "least_change_taken_as_resolved": "13%"}, "mean bond length": {"bar": "missed, with an error in a change of 2.7% among films, against a bar of 2% and 22% for predicting no change", "least_change_taken_as_resolved": "4%"}, "mean coordination number": {"bar": "missed, with an error in a change of 13% (15% among films), against a bar of 10% and 69% for predicting no change", "least_change_taken_as_resolved": "17%"}}, "failed": {"Tauc gap, between like materials": "an error in a change of 29%, against a bar of 9% and 24% for predicting no change"}}, "atoms_in_the_cell": {"Sb": 20, "Te": 80}, "density_g_per_cm3": 5.829, "youngs_modulus_gpa": 21.544, "mean_coordination": 2.48, "mean_bond_length_angstrom": 2.893, "formation_energy_ev_per_atom": 0.054, "bulk_modulus_gpa": 18.342, "shear_modulus_gpa": 8.259, "failures": [], "structure_from_the_learned_potential": {"cubic_cell_side_angstrom": 15.119, "positions_angstrom": {"Sb": [[4.326, 0.266, 1.375], [7.264, 1.136, 7.663], [10.855, 6.211, 2.335], [5.934, 11.493, 14.32], [4.708, 2.475, 10.732], [6.192, 5.189, 7.742], [11.774, 7.425, 11.274], [7.389, 9.169, 11.228], [9.848, 9.818, 14.61], [12.961, 3.581, 4.725], [1.355, 0.231, 8.594], [2.326, 14.096, 12.58], [8.79, 3.574, 4.583], [14.001, 1.152, 12.114], [11.681, 10.222, 8.497], [12.675, 13.563, 6.135], [7.404, 7.737, 4.929], [14.954, 9.929, 5.624], [5.094, 9.115, 8.072], [15.093, 6.461, 1.905]], "Te": [[8.434, 6.298, 11.012], [2.228, 3.291, 4.086], [7.008, 0.211, 2.148], [7.904, 7.658, 8.043], [4.467, 5.889, 1.721], [2.294, 6.08, 13.82], [14.612, 5.712, 7.71], [11.968, 13.282, 9.264], [1.464, 2.794, 9.913], [4.482, 8.607, 11.058], [14.253, 8.621, 12.098], [10.988, 12.723, 2.379], [0.505, 1.421, 0.991], [9.304, 9.649, 2.328], [2.156, 12.813, 4.402], [13.001, 8.285, 2.518], [5.226, 13.424, 7.573], [9.92, 2.567, 11.715], [8.748, 5.694, 13.787], [13.334, 14.674, 14.372], [5.208, 2.673, 13.807], [3.76, 12.592, 1.991], [2.338, 5.865, 11.057], [12.171, 3.478, 13.38], [3.975, 14.749, 9.978], [12.159, 10.519, 5.612], [8.745, 3.572, 7.582], [8.53, 10.811, 7.936], [6.265, 12.067, 11.274], [5.009, 9.368, 5.013], [12.55, 10.954, 0.039], [0.175, 12.678, 6.781], [6.291, 11.403, 2.198], [0.017, 1.555, 3.952], [2.039, 8.82, 2.207], [8.82, 13.048, 11.842], [0.865, 12.593, 14.583], [2.251, 3.863, 1.288], [11.908, 7.386, 8.362], [2.879, 11.11, 11.326], [4.774, 2.548, 7.599], [12.237, 12.506, 12.865], [15.059, 13.957, 10.599], [2.611, 7.73, 4.874], [13.46, 13.693, 3.266], [11.494, 4.119, 9.236], [13.751, 1.158, 7.199], [3.521, 6.771, 7.708], [13.489, 4.668, 11.137], [5.272, 5.478, 14.167], [7.292, 1.227, 10.564], [11.793, 1.289, 9.225], [3.887, 14.75, 5.585], [5.0, 14.555, 13.885], [9.255, 13.488, 8.6], [6.415, 1.656, 4.432], [9.434, 13.702, 4.648], [0.964, 8.82, 8.456], [5.345, 5.612, 10.925], [1.607, 3.85, 7.286], [6.948, 8.79, 14.025], [12.948, 4.265, 1.947], [14.304, 10.466, 9.873], [14.54, 6.291, 14.165], [6.075, 5.269, 4.88], [0.203, 10.902, 2.789], [9.016, 0.885, 13.809], [8.746, 3.982, 1.55], [1.467, 1.743, 13.257], [10.639, 5.87, 5.187], [7.656, 11.641, 5.252], [2.783, 10.973, 8.095], [14.303, 6.915, 5.056], [10.456, 10.01, 11.414], [11.1, 7.052, 14.388], [10.487, 1.938, 0.726], [10.952, 1.605, 4.503], [8.593, 12.61, 14.649], [2.763, 10.528, 14.113], [7.532, 7.434, 2.037]]}}, "structure_relaxed_by_dft": {"cubic_cell_side_angstrom": 15.329, "positions_angstrom": {"Sb": [[4.753, 1.08, 0.925], [7.508, 1.181, 8.022], [11.011, 6.096, 2.25], [5.943, 11.621, 14.548], [4.572, 2.191, 10.622], [6.01, 5.513, 7.904], [12.039, 7.54, 11.434], [7.351, 9.362, 11.501], [9.936, 9.999, 14.85], [13.212, 3.527, 4.731], [0.974, 0.399, 8.417], [2.501, 14.32, 12.782], [8.977, 3.486, 4.603], [14.277, 1.065, 12.238], [11.921, 10.428, 8.702], [12.78, 13.582, 6.16], [7.301, 7.839, 4.92], [15.206, 10.1, 5.802], [5.037, 9.385, 8.121], [0.016, 6.566, 2.041]], "Te": [[8.648, 6.63, 11.169], [2.073, 3.359, 4.329], [7.21, 0.379, 2.202], [7.757, 7.848, 8.149], [3.817, 6.242, 1.674], [2.588, 5.945, 14.023], [15.04, 5.889, 7.866], [12.331, 13.668, 9.682], [1.452, 2.758, 10.056], [4.549, 8.613, 11.139], [14.53, 8.679, 12.402], [10.946, 12.887, 2.35], [0.575, 1.238, 1.164], [9.455, 9.929, 2.377], [2.041, 12.831, 3.925], [13.225, 8.351, 2.625], [5.529, 13.571, 7.773], [10.113, 2.654, 12.016], [9.036, 5.866, 13.77], [13.517, 14.701, 14.363], [5.491, 3.005, 14.291], [3.745, 13.187, 1.788], [2.371, 5.787, 11.138], [12.542, 3.606, 13.387], [3.839, 14.643, 9.758], [12.357, 10.666, 5.744], [8.732, 3.748, 7.619], [8.852, 11.021, 8.054], [6.349, 12.315, 11.293], [4.931, 9.598, 5.022], [12.549, 11.223, 0.023], [0.145, 12.926, 6.733], [6.094, 11.711, 2.1], [0.037, 1.495, 4.108], [1.942, 9.063, 2.274], [8.871, 13.151, 11.901], [0.91, 12.63, 14.455], [2.165, 3.793, 1.444], [12.356, 7.69, 8.499], [2.951, 10.867, 11.588], [4.914, 2.52, 7.813], [12.329, 12.529, 12.81], [15.325, 14.17, 10.587], [2.535, 8.019, 4.984], [13.393, 13.832, 3.336], [11.27, 4.21, 9.208], [13.712, 1.253, 7.364], [3.458, 7.075, 7.829], [13.498, 4.861, 11.016], [6.121, 5.211, 0.496], [7.419, 1.344, 10.838], [11.801, 1.432, 9.515], [4.427, 14.589, 5.433], [5.127, 14.845, 13.898], [9.589, 13.686, 8.738], [6.037, 1.349, 4.484], [9.444, 13.857, 4.702], [0.787, 9.204, 8.658], [5.1, 5.228, 11.151], [1.702, 3.908, 7.463], [6.915, 8.922, 14.262], [13.296, 4.275, 1.954], [14.445, 10.725, 10.421], [15.165, 6.274, 14.431], [5.956, 5.398, 4.944], [0.023, 11.116, 2.819], [9.502, 0.747, 13.989], [9.289, 3.77, 1.428], [1.468, 1.549, 13.648], [10.687, 5.671, 5.118], [7.828, 11.777, 5.478], [2.672, 11.256, 8.332], [14.535, 7.043, 5.188], [10.578, 10.228, 11.602], [11.369, 7.222, 14.51], [11.163, 1.843, 0.598], [11.132, 1.604, 4.56], [8.626, 12.758, 14.772], [2.782, 10.494, 14.447], [7.947, 7.51, 2.138]]}}, "run_times": ["melt and quench on a learned NEP in LAMMPS, and an anneal on PET-MAD-S 1.6, 6 runs (100 atoms): 637 to 1,322 s each on 4 vCPUs (AMD EPYC, Intel Xeon).", "r²SCAN+rVV10 relaxation in VASP, 5 runs (100 atoms): 1,163 to 2,807 s each on 16 vCPUs (AMD EPYC).", "a step, with no result, 3 runs: 114 to 154 s each on 16 vCPUs (AMD EPYC).", "r²SCAN+rVV10 elastic constants in VASP, 4 runs (100 atoms): 855 to 2,400 s each on 16 vCPUs (AMD EPYC, Intel Xeon).", "HSE06 levels in VASP, 3 runs (100 atoms): 260 to 359 s each on 16 vCPUs (AMD EPYC).", "r²SCAN optical spectrum in VASP, 3 runs (100 atoms): 537 to 629 s each on 16 vCPUs (AMD EPYC, Intel Xeon).", "r²SCAN+rVV10 elastic constants in VASP, with no result: 246 s on 16 vCPUs (AMD EPYC)."]}